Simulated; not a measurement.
{"formula": "LaRhPdSn", "space_group": "P-6m2", "property": "orbital make-up of the electronic states", "method": {"name": "r²SCAN, with Löwdin's projections of the states", "program": "our DFT code", "known_error": "In our tests on 61 crystals, our DFT code and VASP agreed within 0.05 eV on a centre and 1 point on a share nine times in ten, but another choice of orbitals often changes a share by 10 to 60% of itself, and typically moves a centre by 0.1 eV, or by 0.3 for an early metal's d and 0.7 for a metal's p."}, "notes": ["Our DFT code projects the states on free atoms' orbitals, made orthogonal by Löwdin's method, and our own script averages over energy, so counts and shares are approximate.", "A shell's centre is the mean energy of the middle 80% of its filled states, over all its element's atoms, and its marks are the means around their 10% and 90% points. Its count includes its share of the bonds, so a formally empty shell has one too.", "Energies are from the Fermi level, and states are counted down to −12 eV, or −17 for La 5d, Sn 5s and Sn 5p. A shell may have gaps between its marks, so its centre is a mean and needn't be a level. Weight in a distant band can pull a mark far out, and the centre too.", "Densities of states are of both spins, and are converged to about 5%, except beside narrow peaks and in dips. Those at the Fermi level are averaged over about 0.1 eV, so beside a steep edge they take in its tail.", "The rest of the states lies in shells that aren't named, such as most elements' outer s, or in no orbital, as between the atoms. Most metals' empty p shells aren't projected on, so their neighbours' counts and shares take in part of that weight.", "The d shell of La is wide enough to take in part of the neighbours' states, so its weight in the filled states and at the Fermi level can be too high.", "The f shell of La is empty in the free atom, so its count is mixed in from other states, and its weight in the filled states and at the Fermi level depends much on the projection.", "These states are calculated without spin–orbit coupling, which would split Sn 5p."], "structure": {"cell": {"a": 4.581, "c": 9.542}, "sites": [["La", "1a", 0, 0, 0], ["La", "1d", "1/3", "2/3", 0.5], ["Rh", "2g", 0, 0, 0.3139], ["Pd", "2h", "1/3", "2/3", 0.1724], ["Sn", "2i", "2/3", "1/3", 0.2583]], "relaxed_in": "r²SCAN", "starting_structure": "a calculated one from the Open Quantum Materials Database"}, "values": {"filled_shells": {"La 5d": {"electrons_per_atom": 2.0, "centre_eV": -2.49, "lower_mark_eV": -6.0, "upper_mark_eV": -0.4}, "La 4f": {"electrons_per_atom": 0.2, "centre_eV": -2.02, "lower_mark_eV": -4.0, "upper_mark_eV": -0.3}, "Rh 4d": {"electrons_per_atom": 8.4, "centre_eV": -2.19, "lower_mark_eV": -4.0, "upper_mark_eV": -1.1}, "Pd 4d": {"electrons_per_atom": 9.3, "centre_eV": -3.3, "lower_mark_eV": -4.5, "upper_mark_eV": -1.9}, "Sn 5s": {"electrons_per_atom": 1.3, "centre_eV": -8.04, "lower_mark_eV": -8.7, "upper_mark_eV": -3.6}, "Sn 5p": {"electrons_per_atom": 2.7, "centre_eV": -3.11, "lower_mark_eV": -4.9, "upper_mark_eV": -0.5}}, "states_at_the_fermi_level_per_eV_per_atom": 0.51, "mean_states_per_eV_per_atom_in_ranges_from_the_fermi_level": {"−1.5 to 0 eV": 0.64, "−0.3 to 0 eV": 0.53, "0 to 0.3 eV": 0.58, "0 to 1.5 eV": 0.6}, "shares_at_the_fermi_level_percent": {"Sn 5p": 28, "La 5d": 25, "Rh 4d": 20, "Pd 4d": 8, "La 4f": 3, "Sn 5s": 1, "the rest": 15}, "states_at_the_fermi_level_per_eV_per_atom_of_its_element": {"La 5d": 0.51, "La 4f": 0.069, "Rh 4d": 0.4, "Pd 4d": 0.16, "Sn 5s": 0.026, "Sn 5p": 0.57}}, "ground_state": {"method": "r²SCAN", "program": "our DFT code", "energy_above_hull_meV_per_atom": 43, "magnetic_order": "none"}, "notes_on_the_results": {"notes": ["Within 1.5 eV of the Fermi level the density of states, per eV and atom and averaged over about 0.1 eV, is highest (1.36) at the lower end of that range. Within 1.5 eV of the Fermi level it is lowest (0.29) at the upper end of that range."]}, "run_times": {"this_property": ["Our DFT code, r²SCAN single point with density of states (8 atoms, 324 k-points, 2,023-point k-mesh for the density of states): 2.8 min on 4 vCPUs (Intel Xeon)."]}}